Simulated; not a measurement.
{"formula": "C13H11N3O2S", "space_group": "P-1", "property": "electric field gradients and quadrupole couplings", "method": {"name": "r²SCAN+rVV10", "program": "dft", "known_error": "In our tests on 74 crystals, 83 quadrupole couplings of various elements lay typically 10% from the measured ones, and within 25% four times in five, though small ones can be far off."}, "notes": ["The gradients are for atoms at rest. Vzz is the tensor's principal value of largest size. A coupling is the size of eQVzz/h, for the isotope's tabulated quadrupole moment Q (Stone, IAEA, INDC(NDS)-0833, 2021). A site's number counts its element's sites in the structure's order.", "Our tests had no ²H, and no ¹⁴N in a molecule. Where water or a CH₃, NH₃ or NH₄ group turns, a measured coupling is an average, and can be far smaller.", "The remaining notes are on the crystal's structure and ground state.", "In a crystal of molecules, the gap in r²SCAN+rVV10 was typically 35 to 45% narrower than by G₀W₀ in our tests."], "values": {"sites": {"C1": {"Vzz_1e21_V_per_m2": 3.3, "asymmetry": 0.26}, "C2": {"Vzz_1e21_V_per_m2": 2.92, "asymmetry": 0.03}, "C3": {"Vzz_1e21_V_per_m2": 3.75, "asymmetry": 0.16}, "C4": {"Vzz_1e21_V_per_m2": 2.94, "asymmetry": 0.0}, "C5": {"Vzz_1e21_V_per_m2": 2.78, "asymmetry": 0.29}, "C6": {"Vzz_1e21_V_per_m2": -2.17, "asymmetry": 0.49}, "C7": {"Vzz_1e21_V_per_m2": -2.07, "asymmetry": 0.31}, "C8": {"Vzz_1e21_V_per_m2": 3.17, "asymmetry": 0.26}, "C9": {"Vzz_1e21_V_per_m2": 0.84, "asymmetry": 0.59}, "C10": {"Vzz_1e21_V_per_m2": 2.98, "asymmetry": 0.13}, "C11": {"Vzz_1e21_V_per_m2": -2.94, "asymmetry": 0.13}, "C12": {"Vzz_1e21_V_per_m2": 3.22, "asymmetry": 0.02}, "C13": {"Vzz_1e21_V_per_m2": 2.15, "asymmetry": 0.59}, "H1": {"Vzz_1e21_V_per_m2": 2.82, "asymmetry": 0.04, "isotope": "2H", "quadrupole_coupling_size_MHz": 0.195, "highest_NQR_line_MHz": 0.148}, "H2": {"Vzz_1e21_V_per_m2": 2.86, "asymmetry": 0.06, "isotope": "2H", "quadrupole_coupling_size_MHz": 0.198, "highest_NQR_line_MHz": 0.152}, "H3": {"Vzz_1e21_V_per_m2": 2.89, "asymmetry": 0.06, "isotope": "2H", "quadrupole_coupling_size_MHz": 0.2, "highest_NQR_line_MHz": 0.153}, "H4": {"Vzz_1e21_V_per_m2": 2.72, "asymmetry": 0.03, "isotope": "2H", "quadrupole_coupling_size_MHz": 0.188, "highest_NQR_line_MHz": 0.143}, "H5": {"Vzz_1e21_V_per_m2": 2.84, "asymmetry": 0.06, "isotope": "2H", "quadrupole_coupling_size_MHz": 0.197, "highest_NQR_line_MHz": 0.15}, "H6": {"Vzz_1e21_V_per_m2": 2.87, "asymmetry": 0.06, "isotope": "2H", "quadrupole_coupling_size_MHz": 0.199, "highest_NQR_line_MHz": 0.152}, "H7": {"Vzz_1e21_V_per_m2": 2.87, "asymmetry": 0.04, "isotope": "2H", "quadrupole_coupling_size_MHz": 0.198, "highest_NQR_line_MHz": 0.151}, "H8": {"Vzz_1e21_V_per_m2": 2.82, "asymmetry": 0.04, "isotope": "2H", "quadrupole_coupling_size_MHz": 0.195, "highest_NQR_line_MHz": 0.148}, "H9": {"Vzz_1e21_V_per_m2": 2.79, "asymmetry": 0.02, "isotope": "2H", "quadrupole_coupling_size_MHz": 0.193, "highest_NQR_line_MHz": 0.146}, "H10": {"Vzz_1e21_V_per_m2": 2.88, "asymmetry": 0.05, "isotope": "2H", "quadrupole_coupling_size_MHz": 0.199, "highest_NQR_line_MHz": 0.151}, "H11": {"Vzz_1e21_V_per_m2": 2.91, "asymmetry": 0.07, "isotope": "2H", "quadrupole_coupling_size_MHz": 0.201, "highest_NQR_line_MHz": 0.154}, "O1": {"Vzz_1e21_V_per_m2": 11.2, "asymmetry": 0.28, "isotope": "17O", "quadrupole_coupling_size_MHz": 6.9, "highest_NQR_line_MHz": 2.04}, "O2": {"Vzz_1e21_V_per_m2": 11.4, "asymmetry": 0.22, "isotope": "17O", "quadrupole_coupling_size_MHz": 7.06, "highest_NQR_line_MHz": 2.1}, "N1": {"Vzz_1e21_V_per_m2": -9.46, "asymmetry": 0.1, "Vzz_axis": "at 65° to its shortest bond (to N)", "isotope": "14N", "quadrupole_coupling_size_MHz": 4.68, "highest_NQR_line_MHz": 3.63}, "N2": {"Vzz_1e21_V_per_m2": -9.67, "asymmetry": 0.69, "Vzz_axis": "at 44° to its shortest bond (to N)", "isotope": "14N", "quadrupole_coupling_size_MHz": 4.78, "highest_NQR_line_MHz": 4.41}, "N3": {"Vzz_1e21_V_per_m2": -7.8, "asymmetry": 0.24, "Vzz_axis": "at 85° to its shortest bond (to C)", "isotope": "14N", "quadrupole_coupling_size_MHz": 3.86, "highest_NQR_line_MHz": 3.13}, "S": {"Vzz_1e21_V_per_m2": 8.21, "asymmetry": 0.09, "isotope": "33S", "quadrupole_coupling_size_MHz": 13.8, "highest_NQR_line_MHz": 6.9}}}, "structure": {"cell": {"a": 7.138, "b": 9.126, "c": 9.802, "alpha": 99.21, "beta": 104.93, "gamma": 101.73}, "sites": [["C", "2i", 0.0587, 0.0889, 0.2484], ["C", "2i", 0.0673, 0.3024, 0.4895], ["C", "2i", 0.0853, 0.8344, 0.5614], ["C", "2i", 0.0881, 0.9392, 0.6832], ["C", "2i", 0.1719, 0.6219, 0.9006], ["C", "2i", 0.2098, 0.2251, 0.3025], ["C", "2i", 0.2009, 0.4873, 0.9433], ["C", "2i", 0.2144, 0.3335, 0.4219], ["C", "2i", 0.2402, 0.8668, 0.485], ["C", "2i", 0.256, 0.7575, 0.0043], ["C", "2i", 0.3124, 0.4914, 0.0853], ["C", "2i", 0.3656, 0.7597, 0.1466], ["C", "2i", 0.3973, 0.6278, 0.1906], ["H", "2i", 0.0566, 0.0047, 0.1562], ["H", "2i", 0.0731, 0.3839, 0.585], ["H", "2i", 0.0902, 0.6193, 0.7902], ["H", "2i", 0.1715, 0.8293, 0.368], ["H", "2i", 0.2044, 0.0462, 0.7247], ["H", "2i", 0.2419, 0.8656, 0.9764], ["H", "2i", 0.3318, 0.4393, 0.4627], ["H", "2i", 0.3164, 0.9888, 0.5124], ["H", "2i", 0.3528, 0.8029, 0.5152], ["H", "2i", 0.4282, 0.8696, 0.2231], ["H", "2i", 0.4858, 0.6308, 0.2992], ["O", "2i", 0.426, 0.1157, 0.1556], ["O", "2i", 0.4332, 0.6218, 0.6818], ["N", "2i", 0.1364, 0.3371, 0.8658], ["N", "2i", 0.1985, 0.2498, 0.9477], ["N", "2i", 0.3101, 0.34, 0.0825], ["S", "2i", 0.4009, 0.2585, 0.2218]], "relaxed_in": "r²SCAN+rVV10", "starting_structure": "a measured one from the Crystallography Open Database"}, "ground_state": {"method": "r²SCAN+rVV10", "program": "dft", "energy_above_hull_meV_per_atom": 292, "magnetic_order": "none"}, "notes_on_the_results": {"notes": ["By Löwdin's projections, N1's p orbital along the axis of Vzz holds 1.54 electrons, and the two across it 1.08 each on average; N2's p orbital along the axis of Vzz holds 1.46 electrons, and the two across it 1.04 each on average; N3's p orbital along the axis of Vzz holds 1.55 electrons, and the two across it 1.18 each on average. These counts move charge from anions to cations, so they compare only between sites with like neighbours, and to about 0.03 electron. In our tests such counts followed large changes of a gradient, but not always those of about 10%."]}, "run_times": {"this_property": ["r²SCAN+rVV10 single point with electric field gradients (60 atoms, 80 k-points): 17 s on 16 vCPUs (AMD EPYC).", "r²SCAN+rVV10 single point (60 atoms, 80 k-points): 45 s on 16 vCPUs (Intel Xeon).", "Together these used 17 vCPU-minutes."]}}